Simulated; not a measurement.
{"formula": "MgCdZn2Te4", "space_group": "I-42m", "property": "Raman spectrum", "method": {"name": "harmonic modes at Γ, from force constants by displacements in r²SCAN+rVV10, and Born charges and Raman tensors by perturbation theory in r²SCAN, with Placzek's formula for a powder's areas at 532 nm and 300 K, off resonance", "program": "The DFT code, with our own scripts for the modes, their symmetries and their areas", "known_error": "In our tests on 40 insulators, half of 110 measured Raman lines were met within 1.4%, and nine in ten within 7%; the line of largest area was the one that is measured strongest in 8 of 10 crystals (whose spectra we took from memory), and no efficiency was set against a measured one."}, "notes": ["Strongest means of largest area. Widths aren't calculated, and a narrow line may stand taller.", "Only a few kinds of bond are examined in naming a mode's motion, so it may also stretch others.", "The values leave out spin–orbit coupling.", "The remaining notes are on the crystal's structure and ground state.", "The gap in r²SCAN+rVV10 is typically 20 to 30% too narrow, by our tests.", "With spin–orbit coupling a gap in r²SCAN+rVV10 is usually too narrow, so it needn't be nearer the real one than the gap without."], "caution": "Some of these results are doubtful; see the notes after them.", "structure": {"cell": {"a": 6.249, "c": 12.684}, "sites": [["Mg", "2a", 0, 0, 0], ["Cd", "2b", 0, 0, 0.5], ["Zn", "4d", 0, 0.5, 0.25], ["Te", "8i", 0.2469, 0.2469, 0.134]], "relaxed_in": "r²SCAN+rVV10", "starting_structure": "a calculated one from the Alexandria database"}, "values": {"lines_allowed_by_symmetry": 14, "strongest_line_cm-1": 61, "strongest_line_percent_of_area": 49, "strongest_line_efficiency_1e-9_per_cm_per_sr": 200, "total_efficiency_1e-9_per_cm_per_sr": 420, "lines": [{"frequency_cm-1": 47, "symmetry": "E", "area_percent_of_strongest": null, "kinetic_energy_and_motion": "Te 49%, Cd 28%, Zn 22%"}, {"frequency_cm-1": 61, "symmetry": "B2", "area_percent_of_strongest": 100, "kinetic_energy_and_motion": "Te 53%, Cd 38%"}, {"frequency_cm-1": 62, "symmetry": "B1", "area_percent_of_strongest": 1, "kinetic_energy_and_motion": "Zn 55%, Te 45%"}, {"frequency_cm-1": 70, "symmetry": "E", "area_percent_of_strongest": 52, "kinetic_energy_and_motion": "Te 65%, Zn 20%"}, {"frequency_cm-1": 124, "symmetry": "A1", "area_percent_of_strongest": 12, "kinetic_energy_and_motion": "Te 100%"}, {"frequency_cm-1": 137, "symmetry": "A1", "area_percent_of_strongest": 15, "kinetic_energy_and_motion": "Te 100%"}, {"frequency_cm-1": 144, "symmetry": "E", "area_percent_of_strongest": 2, "kinetic_energy_and_motion": "Cd 48%, Te 38%"}, {"frequency_cm-1": 158, "symmetry": "B2", "area_percent_of_strongest": 5, "kinetic_energy_and_motion": "Te 51%, Cd 47%"}, {"frequency_cm-1": 165, "symmetry": "E", "area_percent_of_strongest": 2, "kinetic_energy_and_motion": "Zn 69%, Te 30%; stretches Zn–Te"}, {"frequency_cm-1": 165, "symmetry": "B1", "area_percent_of_strongest": 8, "kinetic_energy_and_motion": "Te 55%, Zn 45%; stretches Zn–Te"}, {"frequency_cm-1": 168, "symmetry": "E", "area_percent_of_strongest": 3, "kinetic_energy_and_motion": "Zn 60%, Te 40%; stretches Zn–Te"}, {"frequency_cm-1": 173, "symmetry": "B2", "area_percent_of_strongest": 2, "kinetic_energy_and_motion": "Zn 81%, Te 19%; stretches Zn–Te"}, {"frequency_cm-1": 252, "symmetry": "E", "area_percent_of_strongest": 1, "kinetic_energy_and_motion": "Mg 87%; stretches Mg–Te"}, {"frequency_cm-1": 274, "symmetry": "B2", "area_percent_of_strongest": "<1", "kinetic_energy_and_motion": "Mg 88%; stretches Mg–Te"}], "optical_modes_by_where_symmetry_allows_them": {"Raman": "2A1 + 2B1", "Raman and infrared": "4B2 + 6E", "neither Raman nor infrared": "A2"}, "mean_electronic_permittivity": 6.91}, "ground_state": {"method": "r²SCAN+rVV10", "program": "dft", "energy_above_hull_meV_per_atom": 17, "magnetic_order": "none"}, "notes_on_the_results": {"notes": ["Its lines under 50 cm⁻¹ aren't counted among the strongest, in the shares or in the efficiencies. They lie close to the laser's own line, and their areas go nearly as the inverse square of an unsure frequency. As calculated, and in percent of the strongest line above 50 cm⁻¹, the area is 40 at 47 cm⁻¹.", "In the vibration at 61 cm⁻¹, with the largest move of an atom taken as 0.1 Å, the first-order changes of length include −0.03 to +0.03 Å for Cd–Te (2.81 Å long).", "With a least direct gap of only 1.82 eV in r²SCAN+rVV10, the Raman strengths are rough, and in our test a gap of 1.2 eV gave ZnO the wrong strongest line. They grow fast as a gap narrows, so any error in the gap shows in them, and a laser of 2.33 eV that is near the real gap, or above it, gives other strengths, by resonance.", "Polar modes are given at their transverse frequencies, with only the Raman area that is scattered within about 15 cm⁻¹ of those. Their longitudinal and oblique waves scatter at other frequencies, up to 286 cm⁻¹, and are left out of the lines, the total and the shares.", "A separate calculation of its harmonic spectrum, by frozen waves, found no imaginary mode at its own wavevectors."]}, "run_times": {"this_property": ["r²SCAN+rVV10 finite-difference Γ-point phonons with their ground state (8 atoms, 75 k-points): 40 s on 16 vCPUs (AMD EPYC).", "r²SCAN DFPT permittivity and Born charges with their ground state (8 atoms, 75 k-points, 6×6×6 k-mesh for the density and further k-points of its own for the field's response): 36 s on 16 vCPUs (AMD EPYC).", "r²SCAN DFPT Raman tensors and χ⁽²⁾ with their ground state (8 atoms, 4×4×4 k-mesh, 7×7×7 k-mesh for the density and further k-points of its own for the field's response): 8.3 min on 16 vCPUs (AMD EPYC).", "Together these used 2.5 vCPU-hours."]}}